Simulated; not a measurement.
{"formula": "Mg4NiRh", "space_group": "P4/mmm", "property": "optical response and colour of a metal", "method": {"name": "r²SCAN", "program": "dft", "known_error": "In our tests on 21 metals, its reflectance near 633 nm missed the measured one by 4 percentage points in the median, but by 19 to 28 in copper, TiN and AuAl₂, and in an earlier test by 38 in VN."}, "notes": ["The spectrum is that of independent particles, without local fields or spin–orbit coupling. The free electrons' damping isn't calculated, but taken as 0.1 eV. The transitions between bands are smeared by 0.1 eV, and their lifetimes, which would smooth peaks and dips, are left out.", "A reflectance is a flat surface's at normal incidence, and the colour is that of its mirror reflection in daylight. They and ε are means over polarisations. The film is free-standing and has that mean ε, and the sunlight is AM1.5G. The sphere is far smaller than the wavelength, and a value for a range is a mean over photon energy. The dip is the lowest clear local minimum from 390 to 750 nm, and its place is only rough.", "These are the figures of the magnetic order that is given, and can change much with that order. The plasma energy and colour can be far off if the moments are false.", "The lowest plasmon is taken as the first energy at which ε₁ rises through zero with an ε₂ under 2, or under 5 if that zero is sharp. The strongest peak of energy loss can lie far higher. Over 8 eV ε₁ often grazes zero, so the plasmon can be many eV wide, and another zero could have counted. Its energy hasn't been tested against measurement."], "caution": "The crystal's structure or ground state is in some doubt; see the notes after the results.", "values": {"unscreened_plasma_energy_of_free_electrons_eV": 5.07, "least_unscreened_plasma_energy_over_polarisations_eV": 4.9, "polarisation_of_plasmon_and_onset": "none, as they are those of the mean ε", "lowest_plasmon_eV": 13.24, "interband_onset_eV": null, "reflectance_percent": {"450 nm": 54, "550 nm": 49, "633 nm": 55, "650 nm": 58}, "permittivity_at_633_nm": {"ε1": -4.7, "ε2": 12}, "dip_in_reflectance": {"wavelength_nm": 560, "reflectance_percent": 49}, "interband_ε2": {"0.5 eV": 34, "0.75 eV": 23, "1 eV": 22, "1.25 eV": 22, "1.5 eV": 21, "2 eV": 12, "3 eV": 13, "5 eV": 3.8}, "plasmonic_quality_−ε1/ε2_at_633_nm": 0.39, "colour_CIELAB": {"L*": 76, "a*": 4, "b*": -4, "C*": 6}, "sunlight_absorbed_by_an_opaque_piece_percent": 38, "daylight_through_a_10_nm_film_percent": 31, "width_of_hyperbolic_range_eV": 0.0, "absorption_of_a_small_sphere_in_water_um2_per_um3": {"400 to 700 nm": 18, "700 to 1350 nm": 6.1}, "mean_interband_ε2_from_800_to_2500_nm": 23}, "structure": {"cell": {"a": 3.132, "c": 10.244}, "sites": [["Mg", "2g", 0, 0, 0.3576], ["Mg", "2h", 0.5, 0.5, 0.1421], ["Ni", "1a", 0, 0, 0], ["Rh", "1d", 0.5, 0.5, 0.5]], "relaxed_in": "r²SCAN", "starting_structure": "a calculated one from the Alexandria database"}, "ground_state": {"method": "r²SCAN", "program": "dft", "energy_above_hull_meV_per_atom": 28, "magnetic_order": "antiferromagnetic", "kind_of_order_is_decided_in_this_method": false}, "notes_on_the_results": {"notes": ["The free electrons' plasma energy is 5.07 eV (4.9 across c and 5.4 along c). With the transitions between bands, the lowest plasmon lies at 13.24 eV, where the mean ε₁ rises through zero and ε₂, with the free electrons' part, is 0.80.", "Up to 8 eV, the mean ε₂ of the transitions between bands has a local peak of 16 at 2.7 eV. It is already over 1 at 0.3 eV, the lowest energy that is looked at, so no onset is given. A clear window, in which it stays under 1 just above the plasmon, is looked for only where the plasmon lies under 5 eV.", "At 633 nm, depending on the polarisation, it reflects 54% across c and 58% along c, a contrast of 4 points.", "The absorption of a small sphere of it in water has no strong, clear peak between 0.5 and 5 eV, but rises to 145 μm² per μm³ by 5 eV. The sphere's plasmon needs ε₁ near −3.5 and a small ε₂.", "From 2.46 eV to 2.68 eV, ε₁ is negative for one polarisation and positive for another. But to count as hyperbolic it has to be larger in size than ε₂ in both, and no such range is 0.05 eV wide. Within that stretch it comes nearest at 2.56 eV, where ε is 0.56 + 14i across c and −5.2 + 18i along c.", "The remaining notes are on the crystal's structure and ground state.", "The magnetic order is undecided, since the lowest states are too close to rank with confidence. DFT often gives a metal weak moments that the real one lacks, so this one's may not be real."]}, "run_times": {"this_property": ["r²SCAN single point with independent-particle optics (12 atoms, 484 k-points, 242-point k-mesh for the optics, 157 bands, k·p interpolation between the k-points, spin-polarised): 44 s on 16 vCPUs (AMD EPYC)."]}}